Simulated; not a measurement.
{"formula": "C10H9N3OS", "space_group": "P-1", "property": "refractive index and optical absorption", "method": {"name": "r²SCAN+rVV10 by independent particles, moved to HSE06's gap, without excitons, local fields, phonons or spin–orbit coupling", "program": "dft", "known_error": "In our tests on three crystals of molecules or rare-gas atoms the refractive index was 6 to 9% too high, partly because their relaxed cells are denser than the measured ones."}, "notes": ["Local fields, which are strong in a molecule or a molecular ion, would lower the index most along its bonds, and can halve the birefringence, though they hardly changed a carbonate's.", "The onsets rest on HSE06's gap, which is too narrow in such crystals, and leave out excitons, which lower a real edge and so take back much of that error, or reverse it. In our two tests, that gap lay 0.3 and 0.4 eV above the measured edge of absorption.", "Coordinates of k are in the reciprocal axes of the conventional cell.", "The remaining notes are on the crystal's structure and ground state.", "In a crystal of molecules, the gap in r²SCAN+rVV10 was typically 35 to 45% narrower than by G₀W₀ in our tests."], "values": {"refractive_index_at_long_wavelengths": 1.87, "electronic_permittivity": 3.51, "refractive_index_at_589_nm": 1.95, "refractive_index_at_589_nm_by_polarisation": {"at 23° from b": 1.55, "at 54° from c": 2.06, "at 39° from c": 2.19}, "birefringence_at_long_wavelengths": 0.543, "birefringence_at_589_nm": 0.641, "abbe_number": 14, "onset_of_direct_absorption_at_1_per_μm_eV": 3.78, "onset_above_band_gap_eV": 0.1, "onset_of_direct_absorption_at_10_per_μm_eV": 3.89, "direct_absorption_at_589_nm_per_μm": 0, "efficiency_of_an_ideal_solar_cell_0.5_μm_thick_by_direct_absorption_percent": 0.4}, "structure": {"cell": {"a": 5.986, "b": 7.452, "c": 11.151, "alpha": 93.74, "beta": 101.26, "gamma": 94.67}, "sites": [["C", "2i", 0.0098, 0.12, 0.1764], ["C", "2i", 0.0282, 0.6649, 0.1862], ["C", "2i", 0.0301, 0.2234, 0.3884], ["C", "2i", 0.0827, 0.8804, 0.7189], ["C", "2i", 0.0709, 0.7762, 0.5033], ["C", "2i", 0.2143, 0.2238, 0.177], ["C", "2i", 0.233, 0.3299, 0.3877], ["C", "2i", 0.2943, 0.8266, 0.4972], ["C", "2i", 0.3182, 0.7943, 0.3745], ["C", "2i", 0.3248, 0.3295, 0.2827], ["H", "2i", 0.0785, 0.9614, 0.9059], ["H", "2i", 0.1662, 0.6225, 0.0361], ["H", "2i", 0.219, 0.2701, 0.6416], ["H", "2i", 0.2413, 0.9623, 0.7195], ["H", "2i", 0.2857, 0.2258, 0.0948], ["H", "2i", 0.3172, 0.4144, 0.4697], ["H", "2i", 0.3536, 0.7298, 0.1678], ["H", "2i", 0.4312, 0.8749, 0.5726], ["H", "2i", 0.4827, 0.412, 0.2823], ["O", "2i", 0.4885, 0.8084, 0.3257], ["N", "2i", 0.0496, 0.2884, 0.61], ["N", "2i", 0.0956, 0.7294, 0.3087], ["N", "2i", 0.1912, 0.6873, 0.1217], ["S", "2i", 0.239, 0.4274, 0.8706]], "relaxed_in": "r²SCAN+rVV10", "starting_structure": "a measured one from the Crystallography Open Database"}, "ground_state": {"method": "r²SCAN+rVV10", "program": "dft", "energy_above_hull_meV_per_atom": 216, "magnetic_order": "none"}, "notes_on_the_results": {"notes": ["Every transition is moved up by 0.82 eV, which makes the least direct gap 3.69 eV, as in HSE06. That is also its band gap, to within 0.02 eV.", "The transition across r²SCAN+rVV10's least direct gap, at the zone-boundary point k = (0, 0.5, 0), is forbidden or nearly so: its Kane energy 2|p|²/m is under 0.01 eV. The first transition at that point whose mean Kane energy is 1 eV or more lies 0.92 eV higher.", "Some polarisation reaches 1 per μm at 3.74 eV, and at 3.90 eV all of them do, a spread of 0.17 eV. The first polarisation lies at 21° from c and the last at 12° from b, 84° apart.", "Up to 11 eV, the mean ε₂, smoothed by 0.1 eV, has 6 peaks, of which the lowest in energy and the most prominent are 5.0 at 4.2 eV, 6.3 at 4.6 eV, 2.5 at 5.4 eV and 2.9 at 6.1 eV.", "The remaining notes are on the crystal's structure and ground state.", "Its volume ends 6% smaller than in the measured structure from which it began. The calculation leaves out thermal and zero-point expansion."]}, "run_times": {"this_property": ["HSE06 single point with band energies (48 atoms, 24 k-points, bands at 6 k-points): 53 s on 32 vCPUs (Intel Xeon).", "r²SCAN+rVV10 single point with independent-particle optics (48 atoms, 36 k-points, 193 bands, k·p interpolation between the k-points): 44 s on 16 vCPUs (Intel Xeon).", "r²SCAN+rVV10 single point with independent-particle optics (48 atoms, 36 k-points, 1 k-point for the optics, 68 empty bands): 40 s on 16 vCPUs (Intel Xeon).", "Together these used 51 vCPU-minutes."]}}